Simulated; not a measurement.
{"formula": "BaLaAuSeS2", "space_group": "Cmcm", "property": "point defect", "of": {"defect": "Ba vacancy"}, "method": {"name": "DD-RSH-CAM supercell at one k-point, with the atoms held where r²SCAN+rVV10 left them after a search in PBEsol, and corrected for its size", "program": "VASP 6.6.1, with our DFT code for the band gap and the permittivities, and pydefect 0.10.1 for the correction"}, "notes": ["Charges from +2 to −2 were calculated, in a supercell of 60 atoms whose images lie 10.9 Å apart. There, at one mean-value k-point, away from Γ, VASP relaxed 27 defect structures with PBEsol, and then, with r²SCAN+rVV10, the best at each charge that the defect held. A relaxation stops, often at its first step in the second functional, once it is predicted to gain under 4 meV more in the first or 8 meV in the second, and that gain is counted. One that runs out of steps may have up to 50 meV left. The size correction (after Kumagai and Oba) uses a static permittivity of 12.2 to 19.1 by axis.", "The remaining notes are on the crystal's structure and ground state.", "The gap in r²SCAN+rVV10 is typically 20 to 30% too narrow, by our tests."], "caution": "Some of these results are doubtful; see the notes after them.", "values": {"stable_charges": null, "transition_levels": null}, "structure": {"cell": {"a": 4.231, "b": 13.939, "c": 10.941}, "sites": [["Ba", "4c", 0, 0.2414, 0.25], ["La", "4a", 0, 0, 0], ["Au", "4c", 0, 0.5334, 0.25], ["Se", "4c", 0, 0.9139, 0.25], ["S", "8f", 0, 0.3636, 0.5637]], "relaxed_in": "r²SCAN+rVV10", "starting_structure": "a calculated one from the Open Quantum Materials Database"}, "ground_state": {"method": "r²SCAN+rVV10", "program": "our DFT code", "energy_above_hull_meV_per_atom": 44, "magnetic_order": "none"}, "notes_on_the_results": {"notes": ["VASP then ran DD-RSH-CAM on three of the defect's structures and on the perfect cell, with the atoms held. Those are the states that were stable in r²SCAN or might become so, and the hybrid hasn't tested any other charge. The valence-band top is the perfect cell's highest level, moved by r²SCAN's step from its k-point to the true top, and the gap of 2.7 eV is DD-RSH-CAM's by our DFT code. These values leave out spin–orbit coupling, which narrows the ground state's gap by 0.02 eV. DD-RSH-CAM's share of exact exchange falls from 100% at short range to 16% at long range, which is the inverse of the crystal's electronic permittivity, and is half way between at 0.4 Å. Where a band edge is made of d levels whose shell isn't full, DD-RSH-CAM's gap can be far too wide: by 1 to 3 eV in the monoxides from MnO to NiO (Liu et al., 2020, J. Phys.: Condens. Matter 32, 015502). In our tests it is 0.7 eV too wide in TiO₂, whose shell is empty, and in LiCoO₂, whose cobalt has no moment, it is 6.5 eV where HSE06 gives 4.2.", "Its levels in DD-RSH-CAM aren't settled, since at a charge of −1 a carrier has a wide orbital, which in so small a cell gains up to 0.2 eV too much by exchange with itself.", "Counting from the valence-band top, the study from r²SCAN+rVV10's energies, in HSE06's gap of 2.4 eV, has (+2/−1) unsettled at 0.05 eV; (−1/−2) at 0.39 eV. That puts (−1/−2) 2.04 eV below HSE06's conduction-band bottom. That study's energy at a charge of −1 isn't plain r²SCAN's, whose self-interaction tends to spread a carrier. The trapped hole's energy is taken from its orbital, as calculated in the same structure without that carrier. Not all of that study's levels are settled.", "These further numbers aren't settled. By DD-RSH-CAM's own states, at +2, −1 and −2, (+2/−1) lies 0.41 eV above the valence-band top, and (−1/−2) lies 0.42 eV above the valence-band top. The energy of so spread a hole depends on the cell. At its one k-point, the perfect crystal's highest filled level lies 0.15 eV below the valence-band top, and the hole gains up to 0.24 eV by exchange with itself."], "on_the_method": {"known_error": "This sort of defect wasn't checked systematically, but donors' levels deeper than 0.1 eV were 0.4 eV from measured ones on average, and anion vacancies' 0.2 eV."}}, "run_times": {"this_property": ["Our DFT code, r²SCAN DFPT permittivity and Born charges with their ground state (12 atoms, 81 k-points, further k-points of its own for the field's response): 28 s on 16 vCPUs (AMD EPYC).", "Our DFT code, RPA@r²SCAN dielectric matrix at one q-point with its ground state (12 atoms, 3 k-points, 1,346 empty bands, 150 eV screening cutoff): 29 s on 16 vCPUs (AMD EPYC).", "Our DFT code, DD-RSH-CAM single point (12 atoms, 48 k-points): 2.3 min on 16 vCPUs (AMD EPYC).", "Our DFT code, DD-RSH-CAM's screened stand-in single point with band energies (12 atoms, 48 k-points, bands at 2 k-points): 2.6 min on 16 vCPUs (AMD EPYC).", "Our DFT code, r²SCAN single point, 2 runs (12 atoms): 14 s (48 k-points) and 22 s (144 k-points) on 4 vCPUs (AMD EPYC).", "Our DFT code, r²SCAN single point with band energies (12 atoms, 48 k-points, bands at 52 k-points): 9 s on 16 vCPUs (AMD EPYC).", "Our DFT code, r²SCAN single point with band energies, 2 runs (12 atoms, 48 k-points, bands at 8 k-points): 10 to 19 s each on 4 vCPUs (AMD EPYC).", "Our DFT code, HSE06 single point with band energies (12 atoms, 48 k-points, bands at 2 k-points): 3.4 min on 16 vCPUs (AMD EPYC).", "Our DFT code, r²SCAN single point with band energies (12 atoms, 81 k-points, bands at 4 k-points): 12 s on 4 vCPUs (AMD EPYC).", "Our DFT code, r²SCAN DFPT Γ-point phonons, permittivity and Born charges with their ground state (12 atoms, 81 k-points, further k-points of its own for the field's response): 57 s on 16 vCPUs (AMD EPYC).", "pydefect, finite-size charge corrections, 27 runs: 2 to 6 s each on 4 vCPUs, summing to 72 s.", "Its runs, timed or not, include those on the perfect crystal, and the semilocal search for the defect's structures."]}}